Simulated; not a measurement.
{"formula": "Ba3Cr2SbO9", "space_group": "Ama2", "property": "orbital make-up of the electronic states", "method": {"name": "r²SCAN+U (U = 1 eV on Cr), with Löwdin's projections of the states", "program": "our DFT code", "known_error": "In our tests on eleven compounds of Cr to Ni, VASP's U, which acts on other orbitals than our DFT code's, gave the d states 1 to 9 points more of the valence edge, in one made the lowest empty state another band's, and moved the d states' centre up by up to 0.4 eV and the anion's p down by up to 0.6 in the five where those were compared, while another choice of orbitals often changes a share by 10 to 60% of itself."}, "notes": ["Our DFT code projects the states on free atoms' orbitals, made orthogonal by Löwdin's method, and our own script averages over energy, so counts and shares are approximate.", "A shell's centre is the mean energy of the middle 80% of its filled states, over all its element's atoms, and its marks are the means around their 10% and 90% points. Its count includes its share of the bonds, so a formally empty shell has one too.", "What a shell has below the lowest energy that is counted, as in the 2s bands of N, O and F, is left out, so its count can be short.", "Energies are from the valence-band top, and states are counted down to −12 eV, or −17 for Ba 5p and Sb 5s. A shell may have gaps between its marks, so its centre is a mean and needn't be a level. Weight in a distant band can pull a mark far out, and the centre too.", "The U lowers the filled states of the shell that it acts on and raises the empty ones, so these figures depend on its size.", "The shares of the highest filled and the lowest empty state are means over any states that are degenerate with them. Those within 0.3 eV can differ, since a flatter band nearby can outweigh that state.", "The rest of the states lies in shells that aren't named, such as most elements' outer s, or in no orbital, as between the atoms. Most metals' empty p shells aren't projected on, so their neighbours' counts and shares take in part of that weight.", "The empty d shell of Ba is projected on for the shares, and not for the counts.", "The d shell of Ba is wide enough to take in part of the neighbours' states, so its weight in the filled states can be too high.", "These states are calculated without spin–orbit coupling, which would split Ba 5p and Sb 5p.", "The remaining notes are on the crystal's structure and ground state.", "The crystal's structure is within 0.1 Å of space group P6_3/mmc.", "In our tests on oxides, the gap in r²SCAN with a U missed measured ones by 0.5 eV on average, and was about as often too wide as too narrow.", "r²SCAN+U can choose the wrong magnetic order, or give one to a crystal that really has none.", "With a U, an order of the d orbitals can distort a crystal far more than it really does."], "caution": "The crystal's structure or ground state is in some doubt; see the notes after the results.", "values": {"filled_shells": {"Ba 5p": {"electrons_per_atom": 5.9, "centre_eV": -11.17, "lower_mark_eV": -11.5, "upper_mark_eV": -9.8}, "Cr 3d": {"electrons_per_atom": 4.1, "centre_eV": -2.7, "lower_mark_eV": -5.1, "upper_mark_eV": -0.3}, "Sb 5s": {"electrons_per_atom": 0.6, "centre_eV": -8.87, "lower_mark_eV": -9.1, "upper_mark_eV": -8.7}, "Sb 5p": {"electrons_per_atom": 1.1, "centre_eV": -5.65, "lower_mark_eV": -6.3, "upper_mark_eV": -3.6}, "O 2p": {"electrons_per_atom": 5.1, "centre_eV": -2.89, "lower_mark_eV": -5.7, "upper_mark_eV": -1.2}}, "shares_within_0.3_eV_of_the_valence_band_top_percent": {"Cr 3d": 53, "O 2p": 41, "Ba 5d": 3, "the rest": 3}, "shares_within_0.3_eV_of_the_conduction_band_bottom_percent": {"Cr 3d": 54, "O 2p": 39, "Ba 5d": 3, "the rest": 4}, "shares_of_the_highest_filled_state_percent": {"O 2p": 49, "Cr 3d": 45, "Ba 5d": 2, "the rest": 3}, "shares_of_the_lowest_empty_state_percent": {"Cr 3d": 57, "O 2p": 34, "Ba 5d": 4, "the rest": 4}, "other_spins_edge_below_the_valence_band_top_eV": 0.83, "other_spins_edge_above_the_conduction_band_bottom_eV": 2.77, "top_and_bottom_have_opposite_spins": false}, "structure": {"cell": {"a": 14.053, "b": 9.942, "c": 5.72}, "sites": [["Ba", "4b", 0.25, 0.0016, 0], ["Ba", "8c", 0.0959, 0.1669, 0.4965], ["Cr", "8c", 0.1588, 0.3344, 0.999], ["Sb", "4a", 0, 0, 0.9971], ["O", "4b", 0.25, 0.2602, 0.2181], ["O", "4b", 0.25, 0.2628, 0.7838], ["O", "4b", 0.25, 0.4808, 0.9973], ["O", "8c", 0.0804, 0.4174, 0.2478], ["O", "8c", 0.081, 0.1635, 0.9962], ["O", "8c", 0.0811, 0.4182, 0.7425]], "relaxed_in": "r²SCAN+U (U = 1 eV on Cr)", "starting_structure": "a guess, made by putting other elements into another crystal's structure, and relaxing or resizing it with learned potentials"}, "ground_state": {"method": "r²SCAN+U", "program": "our DFT code", "energy_above_hull_meV_per_atom": 7, "magnetic_order": "ferromagnetic"}, "notes_on_the_results": {"notes": ["The highest energy at which Ba 5p holds most of the states is −10.77 eV, and the next band begins 1.55 eV above that.", "The remaining notes are on the crystal's structure and ground state.", "The crystal's relaxation began in space group P6_3/mmc with 30 atoms in the primitive cell, and didn't keep that symmetry.", "The electrons with a U may settle in several states, and this is the lowest that a search found in this cell."]}, "run_times": {"this_property": ["Our DFT code, r²SCAN+U single point with density of states, 2 runs (30 atoms, 108 k-points, 484-point k-mesh for the density of states, spin-polarised): 5.2 to 5.7 min each on 16 vCPUs (AMD EPYC).", "Of these, the runs added for the analysis of the shells (methods run: r²SCAN+U) used 91 vCPU-minutes.", "Of these, the runs added for the analysis of the band edges (methods run: r²SCAN+U) used 83 vCPU-minutes.", "A calculation may also rest on runs that weren't added for it."]}}